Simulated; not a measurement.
{"material": "amorphous Hf₀.₇Si₀.₃O₂ on Ge", "family": "amorphous insulators on silicon, germanium and other cubic channels", "design": {"channel": "Ge", "host": "Hf", "guest": "Si", "share": 0.3, "nitrogen": 0}, "what": "one periodic stack of amorphous Hf₀.₇Si₀.₃O₂ and Ge(001), with two interfaces", "formula": "Hf30Ge88O102Si13", "method": "A stack is periodic, with two abrupt interfaces on Ge(001), and has no native oxide, interlayer, hydrogen or fixed charge. The insulator has just enough extra anions to take the electrons of the faces' cut bonds. The insulator was melted and quenched between the faces by the learned potential PET-MAD, with every mass set to 25 u, under restraints that keep the channel whole, its back bonds free of anions, the anions apart and the film unpolarised. Then r²SCAN relaxed it for up to about eight steps at one k-point, with the channel's inner planes held, and lined up the two sides by the potentials at their atoms. The insulator's edges are medians over 6 cells of the glass alone, which PET-MAD quenched and r²SCAN relaxed. They are from PBE0 with 1/ε∞ of exact exchange, in one snapshot of PET-MAD's zero-point and 300 K vibrations. The channel's edges are HSE06's at r²SCAN's lattice, with the valence edge raised as spin–orbit coupling raises r²SCAN's. The code is our DFT code, but for the channel's lattice and spin–orbit shift and the glass's ε∞, which are VASP's.", "check_against_measurements": {"summary": "This method failed its check, against internal photoemission from one group on 12 channels and photoemission from seven groups on silicon. Between channels, a change in the insulator's conduction edge over the channel's valence edge was 0.68 eV off (root mean square), where 0.5 was allowed and predicting no change gives 0.70. A change of insulator was 0.69 eV off for electrons, against 0.64, and 0.87 for holes, against 0.92. Without silica, both were about twice as far off as predicting no change. Against internal photoemission, the conduction edges of insulators other than silica lay 0.5 eV too low on silicon, on average, and 0.5 eV too high on germanium. Barriers for holes were 0.7 eV too high on average, and Al₂O₃'s and HfO₂'s on silicon 0.9 to 2.3 eV too high. Nine of the alloy channels weren't compared, SiGe among them. The channel's gap, which the barrier for electrons subtracts, is unchecked, as are the density, the permittivity and the bonds.", "properties": {}}, "caveats": ["The potential feels no long-range field, and it sets where the ions near the interface end up, and so the interface's dipole. Melting eight pairs again in r²SCAN moved their mean barriers by up to 0.7 eV, and the standard errors leave that out.", "A stack has a gap if r²SCAN gives it over 0.3 eV at its one k-point. The others are averaged in, and the mean is unsound if they are the majority.", "By our own rule, a cell is partly crystallised if its cations' strongest Bragg peak is over half a perfect crystal's. Glassy ones have 0.15 to 0.4 of it, and some lie between.", "The hybrid's gaps of these glasses can miss those of real films by about 2 eV either way. Silica's is 9.9 eV against a measured 8.9 (Afanas'ev and Stesmans, 2000)."], "against_photoemission": "This very pair wasn't compared. In the check's HfO₂ on Ge, the insulator's conduction edge over the channel's valence edge is 0.52 eV above one group's measured value, and the barrier for holes is within 0.1 eV of what follows from that group's gap of the insulator. This design may miss by another amount.", "this_stack": {"electron_barrier_ev": 4.067, "hole_barrier_ev": 2.215, "r2scan_gap_at_one_k_point_ev": 0.604}, "mean_of_all_stacks": {"electron_barrier_ev": 3.202, "hole_barrier_ev": 3.081, "percent_with_a_gap": 80.0}, "partly_crystallised": false, "strongest_bragg_peak_of_the_cations": 0.187, "mean_atom_of_the_channel_faces": {"bonds_to_insulator_anions": 1.938, "bonds_to_insulator_cations": 0.0, "bonds_along_the_face": 0.0, "share_with_under_four_bonds": 0.062}, "largest_force_left_ev_angstrom": 0.576, "quench_ps": 13.8, "structure_from_learned_potential": {"lattice_angstrom": [[11.361, 0.0, 0.0], [0.0, 11.361, 0.0], [0.0, 0.0, 33.373]], "sites_fractional": [["Ge", 0.0199, 0.0144, 0.4202], ["Ge", 0.2183, 0.2318, 0.4326], ["Ge", 0.0179, 0.5164, 0.4433], ["Ge", 0.2504, 0.7253, 0.4356], ["Ge", 0.5415, 0.0285, 0.4184], ["Ge", 0.7448, 0.2433, 0.4185], ["Ge", 0.5277, 0.513, 0.4235], ["Ge", 0.7423, 0.7225, 0.4258], ["Ge", 0.1192, 0.3842, 0.3887], ["Ge", 0.3749, 0.135, 0.3868], ["Ge", 0.1425, 0.8686, 0.3865], ["Ge", 0.3777, 0.6235, 0.3856], ["Ge", 0.6282, 0.3775, 0.3782], ["Ge", 0.8859, 0.129, 0.3787], ["Ge", 0.6418, 0.8719, 0.3817], ["Ge", 0.8909, 0.6143, 0.3862], ["Ge", 0.0083, 0.2601, 0.3404], ["Ge", 0.2571, 0.0016, 0.3427], ["Ge", 0.0045, 0.7515, 0.3433], ["Ge", 0.2508, 0.4987, 0.3431], ["Ge", 0.4967, 0.2515, 0.3403], ["Ge", 0.7561, 0.0024, 0.3392], ["Ge", 0.5006, 0.7526, 0.3421], ["Ge", 0.7579, 0.5056, 0.3404], ["Ge", 0.125, 0.125, 0.2979], ["Ge", 0.375, 0.375, 0.2979], ["Ge", 0.125, 0.625, 0.2979], ["Ge", 0.375, 0.875, 0.2979], ["Ge", 0.625, 0.125, 0.2979], ["Ge", 0.875, 0.375, 0.2979], ["Ge", 0.625, 0.625, 0.2979], ["Ge", 0.875, 0.875, 0.2979], ["Ge", 0.0, 0.0, 0.2553], ["Ge", 0.25, 0.25, 0.2553], ["Ge", 0.0, 0.5, 0.2553], ["Ge", 0.25, 0.75, 0.2553], ["Ge", 0.5, 0.0, 0.2553], ["Ge", 0.75, 0.25, 0.2553], ["Ge", 0.5, 0.5, 0.2553], ["Ge", 0.75, 0.75, 0.2553], ["Ge", 0.125, 0.375, 0.2128], ["Ge", 0.375, 0.125, 0.2128], ["Ge", 0.125, 0.875, 0.2128], ["Ge", 0.375, 0.625, 0.2128], ["Ge", 0.625, 0.375, 0.2128], ["Ge", 0.875, 0.125, 0.2128], ["Ge", 0.625, 0.875, 0.2128], ["Ge", 0.875, 0.625, 0.2128], ["Ge", 0.0, 0.25, 0.1702], ["Ge", 0.25, 0.0, 0.1702], ["Ge", 0.0, 0.75, 0.1702], ["Ge", 0.25, 0.5, 0.1702], ["Ge", 0.5, 0.25, 0.1702], ["Ge", 0.75, 0.0, 0.1702], ["Ge", 0.5, 0.75, 0.1702], ["Ge", 0.75, 0.5, 0.1702], ["Ge", 0.125, 0.125, 0.1277], ["Ge", 0.375, 0.375, 0.1277], ["Ge", 0.125, 0.625, 0.1277], ["Ge", 0.375, 0.875, 0.1277], ["Ge", 0.625, 0.125, 0.1277], ["Ge", 0.875, 0.375, 0.1277], ["Ge", 0.625, 0.625, 0.1277], ["Ge", 0.875, 0.875, 0.1277], ["Ge", 0.9918, 0.0058, 0.0849], ["Ge", 0.2484, 0.2573, 0.0827], ["Ge", 0.0063, 0.4938, 0.0831], ["Ge", 0.2458, 0.7565, 0.0839], ["Ge", 0.5025, 0.9955, 0.0853], ["Ge", 0.7476, 0.2582, 0.0836], ["Ge", 0.496, 0.4986, 0.0846], ["Ge", 0.7513, 0.7538, 0.0847], ["Ge", 0.1359, 0.3871, 0.0337], ["Ge", 0.3767, 0.1223, 0.0458], ["Ge", 0.1099, 0.8802, 0.0422], ["Ge", 0.3732, 0.6268, 0.0433], ["Ge", 0.6194, 0.3787, 0.0394], ["Ge", 0.8806, 0.1425, 0.0411], ["Ge", 0.634, 0.8843, 0.0405], ["Ge", 0.8788, 0.6247, 0.0456], ["Ge", 0.0278, 0.2358, 0.9932], ["Ge", 0.2316, 0.0193, 0.0048], ["Ge", 0.9947, 0.7419, 0.9988], ["Ge", 0.2305, 0.5536, 0.9911], ["Ge", 0.5017, 0.2335, 0.0007], ["Ge", 0.7346, 0.0419, 0.9987], ["Ge", 0.528, 0.7279, 0.0047], ["Ge", 0.743, 0.5211, 0.0021], ["O", 0.9852, 0.5101, 0.6348], ["O", 0.4779, 0.1643, 0.9051], ["O", 0.7684, 0.58, 0.903], ["Hf", 0.3668, 0.0651, 0.8546], ["Hf", 0.8546, 0.1008, 0.648], ["O", 0.4609, 0.069, 0.6103], ["O", 0.8542, 0.1418, 0.7041], ["O", 0.1151, 0.1155, 0.4454], ["O", 0.6043, 0.3668, 0.5326], ["Si", 0.6167, 0.9641, 0.7312], ["O", 0.8198, 0.0932, 0.5105], ["O", 0.8858, 0.2817, 0.6264], ["O", 0.5142, 0.6016, 0.5264], ["O", 0.6576, 0.6452, 0.9809], ["O", 0.4451, 0.3638, 0.8461], ["O", 0.7282, 0.1119, 0.8731], ["O", 0.4435, 0.7518, 0.9633], ["Hf", 0.8793, 0.2122, 0.8651], ["Hf", 0.1343, 0.1798, 0.9081], ["O", 0.5218, 0.3084, 0.6136], ["Si", 0.1047, 0.4205, 0.8898], ["Si", 0.8989, 0.1597, 0.5464], ["O", 0.565, 0.8232, 0.6066], ["O", 0.2394, 0.8286, 0.7415], ["O", 0.2787, 0.6503, 0.6743], ["O", 0.9029, 0.0753, 0.5857], ["Hf", 0.8432, 0.9014, 0.5047], ["O", 0.5731, 0.697, 0.8991], ["O", 0.706, 0.9107, 0.5405], ["Hf", 0.7191, 0.7532, 0.9271], ["Si", 0.1479, 0.368, 0.7493], ["Si", 0.2272, 0.3046, 0.6691], ["O", 0.8905, 0.402, 0.6929], ["O", 0.4097, 0.508, 0.7072], ["O", 0.6288, 0.896, 0.9408], ["Si", 0.853, 0.4674, 0.9157], ["Si", 0.5508, 0.3728, 0.8126], ["O", 0.9867, 0.08, 0.8883], ["O", 0.0938, 0.7632, 0.6149], ["O", 0.8027, 0.6641, 0.6769], ["O", 0.2325, 0.0251, 0.9004], ["O", 0.5365, 0.4239, 0.9179], ["O", 0.2459, 0.2614, 0.4827], ["Si", 0.3578, 0.5325, 0.6624], ["Si", 0.2206, 0.9036, 0.9256], ["Hf", 0.6996, 0.8085, 0.6573], ["O", 0.473, 0.9292, 0.537], ["Hf", 0.6816, 0.2127, 0.5063], ["O", 0.2931, 0.9308, 0.9671], ["O", 0.6116, 0.1323, 0.9764], ["O", 0.9682, 0.8639, 0.5406], ["O", 0.4941, 0.9541, 0.4615], ["Hf", 0.5165, 0.1791, 0.6616], ["O", 0.1109, 0.6518, 0.9789], ["O", 0.6348, 0.4712, 0.7243], ["Hf", 0.9362, 0.1412, 0.7548], ["Si", 0.5037, 0.4192, 0.7268], ["O", 0.814, 0.2766, 0.5498], ["O", 0.0263, 0.188, 0.5294], ["O", 0.2941, 0.9052, 0.6493], ["Si", 0.9672, 0.3774, 0.6523], ["O", 0.5537, 0.0522, 0.6989], ["O", 0.806, 0.039, 0.951], ["O", 0.884, 0.7944, 0.9639], ["O", 0.5066, 0.9005, 0.7538], ["O", 0.8204, 0.8422, 0.889], ["O", 0.0639, 0.7483, 0.7003], ["O", 0.0379, 0.2777, 0.7526], ["O", 0.2856, 0.6161, 0.7811], ["Hf", 0.388, 0.6754, 0.9133], ["Hf", 0.4132, 0.762, 0.6366], ["O", 0.2544, 0.0434, 0.7224], ["O", 0.442, 0.5853, 0.6293], ["O", 0.0239, 0.9968, 0.7451], ["O", 0.3189, 0.7469, 0.4821], ["O", 0.0889, 0.3017, 0.6568], ["Hf", 0.3943, 0.3205, 0.9084], ["O", 0.2165, 0.3732, 0.7913], ["O", 0.2785, 0.8002, 0.8998], ["O", 0.8076, 0.3606, 0.8877], ["Hf", 0.7071, 0.312, 0.601], ["O", 0.1837, 0.5022, 0.8618], ["O", 0.3919, 0.4007, 0.54], ["O", 0.6232, 0.627, 0.4379], ["O", 0.4954, 0.1497, 0.5068], ["O", 0.3005, 0.1895, 0.6529], ["O", 0.307, 0.5489, 0.9453], ["O", 0.3445, 0.7537, 0.5787], ["Hf", 0.4566, 0.2526, 0.5626], ["O", 0.536, 0.9891, 0.8632], ["O", 0.7256, 0.9802, 0.6314], ["O", 0.488, 0.4422, 0.4683], ["Hf", 0.7524, 0.5003, 0.683], ["Si", 0.4369, 0.0181, 0.5007], ["Hf", 0.1898, 0.1359, 0.5226], ["Hf", 0.598, 0.5312, 0.8784], ["O", 0.7822, 0.7655, 0.4732], ["O", 0.8668, 0.1695, 0.8097], ["O", 0.633, 0.2606, 0.8086], ["O", 0.8254, 0.4509, 0.964], ["O", 0.1578, 0.0094, 0.576], ["O", 0.4679, 0.41, 0.7743], ["O", 0.7693, 0.3104, 0.4648], ["O", 0.0211, 0.0, 0.6543], ["Si", 0.4996, 0.4636, 0.5171], ["Hf", 0.9235, 0.9389, 0.9206], ["O", 0.9342, 0.9484, 0.4554], ["O", 0.6894, 0.1978, 0.6462], ["O", 0.0832, 0.8835, 0.9352], ["O", 0.7181, 0.8908, 0.7083], ["O", 0.2843, 0.4191, 0.6476], ["O", 0.9933, 0.4922, 0.9091], ["Hf", 0.6144, 0.0519, 0.9139], ["O", 0.7097, 0.463, 0.6284], ["O", 0.6299, 0.1591, 0.5651], ["O", 0.145, 0.1269, 0.9756], ["O", 0.3964, 0.2897, 0.9684], ["O", 0.0458, 0.2996, 0.8687], ["Hf", 0.4241, 0.7519, 0.5303], ["Hf", 0.0145, 0.904, 0.596], ["Hf", 0.2844, 0.0475, 0.6163], ["O", 0.2965, 0.0186, 0.4968], ["O", 0.4975, 0.2963, 0.7036], ["Hf", 0.623, 0.0914, 0.8169], ["O", 0.6899, 0.0316, 0.7673], ["O", 0.2394, 0.311, 0.7167], ["O", 0.6462, 0.132, 0.442], ["O", 0.6341, 0.4834, 0.8236], ["Hf", 0.2042, 0.6553, 0.7296], ["O", 0.1957, 0.3528, 0.9217], ["Hf", 0.982, 0.6844, 0.6505], ["Hf", 0.3444, 0.9605, 0.7638], ["O", 0.5432, 0.7562, 0.6765], ["O", 0.2958, 0.1842, 0.5666], ["Hf", 0.1283, 0.9334, 0.7043], ["O", 0.4206, 0.581, 0.8635], ["Hf", 0.3092, 0.4925, 0.8196], ["O", 0.9875, 0.2504, 0.9437], ["O", 0.2786, 0.2148, 0.8714], ["O", 0.1175, 0.5005, 0.7326], ["Hf", 0.6142, 0.9766, 0.5831], ["O", 0.8753, 0.8076, 0.6255], ["O", 0.4516, 0.1039, 0.8022], ["O", 0.2809, 0.9611, 0.8189], ["O", 0.1325, 0.6274, 0.4439]]}, "structure_after_r2scan": {"lattice_angstrom": [[11.361, 0.0, 0.0], [0.0, 11.361, 0.0], [0.0, 0.0, 33.373]], "sites_fractional": [["Ge", 0.013, 0.0116, 0.4213], ["Ge", 0.21, 0.236, 0.4354], ["Ge", 0.0292, 0.5257, 0.452], ["Ge", 0.2597, 0.7295, 0.4353], ["Ge", 0.5404, 0.0229, 0.4225], ["Ge", 0.7443, 0.2408, 0.417], ["Ge", 0.5293, 0.5113, 0.4197], ["Ge", 0.749, 0.7197, 0.4256], ["Ge", 0.1063, 0.3947, 0.3881], ["Ge", 0.3718, 0.1329, 0.3884], ["Ge", 0.1398, 0.8683, 0.388], ["Ge", 0.3761, 0.6221, 0.3843], ["Ge", 0.6295, 0.3738, 0.3763], ["Ge", 0.8848, 0.1261, 0.3784], ["Ge", 0.64, 0.8699, 0.3818], ["Ge", 0.9028, 0.6024, 0.3864], ["Ge", 0.0072, 0.2593, 0.3405], ["Ge", 0.2544, 0.0, 0.3436], ["Ge", 0.0044, 0.7495, 0.3436], ["Ge", 0.2477, 0.4971, 0.3425], ["Ge", 0.494, 0.2481, 0.3406], ["Ge", 0.7538, 0.0012, 0.3394], ["Ge", 0.4998, 0.7508, 0.3419], ["Ge", 0.7597, 0.5062, 0.3402], ["Ge", 0.125, 0.125, 0.2979], ["Ge", 0.375, 0.375, 0.2979], ["Ge", 0.125, 0.625, 0.2979], ["Ge", 0.375, 0.875, 0.2979], ["Ge", 0.625, 0.125, 0.2979], ["Ge", 0.875, 0.375, 0.2979], ["Ge", 0.625, 0.625, 0.2979], ["Ge", 0.875, 0.875, 0.2979], ["Ge", 0.0, 0.0, 0.2553], ["Ge", 0.25, 0.25, 0.2553], ["Ge", 0.0, 0.5, 0.2553], ["Ge", 0.25, 0.75, 0.2553], ["Ge", 0.5, 0.0, 0.2553], ["Ge", 0.75, 0.25, 0.2553], ["Ge", 0.5, 0.5, 0.2553], ["Ge", 0.75, 0.75, 0.2553], ["Ge", 0.125, 0.375, 0.2128], ["Ge", 0.375, 0.125, 0.2128], ["Ge", 0.125, 0.875, 0.2128], ["Ge", 0.375, 0.625, 0.2128], ["Ge", 0.625, 0.375, 0.2128], ["Ge", 0.875, 0.125, 0.2128], ["Ge", 0.625, 0.875, 0.2128], ["Ge", 0.875, 0.625, 0.2128], ["Ge", 0.0, 0.25, 0.1702], ["Ge", 0.25, 0.0, 0.1702], ["Ge", 0.0, 0.75, 0.1702], ["Ge", 0.25, 0.5, 0.1702], ["Ge", 0.5, 0.25, 0.1702], ["Ge", 0.75, 0.0, 0.1702], ["Ge", 0.5, 0.75, 0.1702], ["Ge", 0.75, 0.5, 0.1702], ["Ge", 0.125, 0.125, 0.1277], ["Ge", 0.375, 0.375, 0.1277], ["Ge", 0.125, 0.625, 0.1277], ["Ge", 0.375, 0.875, 0.1277], ["Ge", 0.625, 0.125, 0.1277], ["Ge", 0.875, 0.375, 0.1277], ["Ge", 0.625, 0.625, 0.1277], ["Ge", 0.875, 0.875, 0.1277], ["Ge", 0.9925, 0.0033, 0.085], ["Ge", 0.248, 0.2558, 0.0832], ["Ge", 0.0052, 0.4932, 0.0837], ["Ge", 0.2455, 0.7554, 0.0841], ["Ge", 0.5015, 0.9955, 0.0858], ["Ge", 0.748, 0.2573, 0.0842], ["Ge", 0.4956, 0.4972, 0.0852], ["Ge", 0.7502, 0.7537, 0.0851], ["Ge", 0.1303, 0.3799, 0.0339], ["Ge", 0.3736, 0.1193, 0.0458], ["Ge", 0.1082, 0.8755, 0.0412], ["Ge", 0.3696, 0.6223, 0.0439], ["Ge", 0.6166, 0.3747, 0.0399], ["Ge", 0.8756, 0.1364, 0.0414], ["Ge", 0.6282, 0.8798, 0.0403], ["Ge", 0.8759, 0.6226, 0.046], ["Ge", 0.0209, 0.228, 0.9936], ["Ge", 0.2297, 0.0159, 0.0043], ["Ge", 0.9933, 0.734, 0.9983], ["Ge", 0.2281, 0.5429, 0.9927], ["Ge", 0.4984, 0.23, 0.0012], ["Ge", 0.7281, 0.0362, 0.9998], ["Ge", 0.5211, 0.7246, 0.0052], ["Ge", 0.7375, 0.5189, 0.0034], ["O", 0.99, 0.516, 0.6346], ["O", 0.4639, 0.1569, 0.9073], ["O", 0.7565, 0.5734, 0.903], ["Hf", 0.3609, 0.0649, 0.8513], ["Hf", 0.8527, 0.1291, 0.6476], ["O", 0.468, 0.088, 0.6155], ["O", 0.8334, 0.1497, 0.7049], ["O", 0.1064, 0.1193, 0.4438], ["O", 0.6084, 0.3787, 0.5301], ["Si", 0.602, 0.9741, 0.7289], ["O", 0.8091, 0.0926, 0.5132], ["O", 0.8718, 0.3047, 0.6215], ["O", 0.5441, 0.6155, 0.5164], ["O", 0.6519, 0.6433, 0.9825], ["O", 0.442, 0.3558, 0.8452], ["O", 0.7129, 0.1148, 0.8783], ["O", 0.4311, 0.7413, 0.9647], ["Hf", 0.8671, 0.2037, 0.8685], ["Hf", 0.1257, 0.1695, 0.9081], ["O", 0.5153, 0.3261, 0.611], ["Si", 0.093, 0.4103, 0.8915], ["Si", 0.8973, 0.1675, 0.5449], ["O", 0.5791, 0.8475, 0.6097], ["O", 0.2202, 0.8133, 0.7406], ["O", 0.1915, 0.621, 0.6735], ["O", 0.9123, 0.0942, 0.5861], ["Hf", 0.8287, 0.9048, 0.5059], ["O", 0.5611, 0.6877, 0.9002], ["O", 0.6758, 0.9082, 0.5365], ["Hf", 0.7079, 0.7456, 0.9271], ["Si", 0.1223, 0.3493, 0.7534], ["Si", 0.1839, 0.2855, 0.6711], ["O", 0.8388, 0.4301, 0.6862], ["O", 0.3493, 0.5187, 0.7104], ["O", 0.6191, 0.8878, 0.9435], ["Si", 0.8414, 0.4627, 0.9164], ["Si", 0.5392, 0.3721, 0.8087], ["O", 0.9761, 0.07, 0.8893], ["O", 0.0997, 0.7975, 0.6244], ["O", 0.8159, 0.6769, 0.6764], ["O", 0.2222, 0.0157, 0.8979], ["O", 0.5282, 0.417, 0.9175], ["O", 0.2366, 0.2665, 0.485], ["Si", 0.2942, 0.5256, 0.6638], ["Si", 0.2154, 0.8994, 0.9257], ["Hf", 0.7182, 0.817, 0.6517], ["O", 0.4541, 0.9606, 0.5434], ["Hf", 0.6784, 0.2208, 0.5046], ["O", 0.294, 0.9342, 0.9654], ["O", 0.6063, 0.1255, 0.9774], ["O", 0.951, 0.8745, 0.5428], ["O", 0.5023, 0.9557, 0.4689], ["Hf", 0.5221, 0.2018, 0.661], ["O", 0.1092, 0.6411, 0.9803], ["O", 0.5881, 0.5009, 0.7172], ["Hf", 0.8998, 0.1324, 0.7575], ["Si", 0.4643, 0.4385, 0.724], ["O", 0.8122, 0.2842, 0.5461], ["O", 0.0221, 0.1889, 0.5247], ["O", 0.3379, 0.8886, 0.6385], ["Si", 0.937, 0.3962, 0.6536], ["O", 0.5567, 0.0826, 0.7013], ["O", 0.8068, 0.0238, 0.9544], ["O", 0.8816, 0.7791, 0.9629], ["O", 0.4846, 0.9082, 0.7452], ["O", 0.8079, 0.8381, 0.8899], ["O", 0.0309, 0.7461, 0.708], ["O", 0.0105, 0.2615, 0.7606], ["O", 0.2567, 0.6072, 0.7851], ["Hf", 0.3785, 0.6644, 0.9142], ["Hf", 0.4373, 0.7482, 0.6258], ["O", 0.2206, 0.0278, 0.719], ["O", 0.3861, 0.5818, 0.6339], ["O", 0.9884, 0.9884, 0.7492], ["O", 0.3478, 0.7566, 0.4776], ["O", 0.0414, 0.2989, 0.6652], ["Hf", 0.3856, 0.3145, 0.9091], ["O", 0.2027, 0.3563, 0.7932], ["O", 0.2699, 0.7906, 0.9017], ["O", 0.7962, 0.3532, 0.8897], ["Hf", 0.7035, 0.3343, 0.5965], ["O", 0.1745, 0.4898, 0.8638], ["O", 0.3985, 0.4289, 0.5374], ["O", 0.6265, 0.6262, 0.4319], ["O", 0.4902, 0.1677, 0.5036], ["O", 0.2404, 0.1684, 0.6501], ["O", 0.3029, 0.5347, 0.9469], ["O", 0.3951, 0.7372, 0.5678], ["Hf", 0.4512, 0.2762, 0.56], ["O", 0.5273, 0.9842, 0.8629], ["O", 0.738, 0.9994, 0.6275], ["O", 0.4933, 0.443, 0.4652], ["Hf", 0.7025, 0.5446, 0.6744], ["Si", 0.431, 0.0364, 0.5027], ["Hf", 0.1853, 0.1322, 0.5255], ["Hf", 0.5845, 0.5231, 0.8767], ["O", 0.7726, 0.7633, 0.4741], ["O", 0.8318, 0.154, 0.8141], ["O", 0.624, 0.2629, 0.8015], ["O", 0.8173, 0.4491, 0.9648], ["O", 0.159, 0.0114, 0.5746], ["O", 0.4478, 0.4167, 0.7731], ["O", 0.7703, 0.3113, 0.4623], ["O", 0.9942, 0.0034, 0.6576], ["Si", 0.5103, 0.4785, 0.5128], ["Hf", 0.9174, 0.9276, 0.9216], ["O", 0.9227, 0.949, 0.4564], ["O", 0.6866, 0.2207, 0.6439], ["O", 0.0799, 0.8803, 0.9388], ["O", 0.689, 0.8914, 0.7033], ["O", 0.2477, 0.3978, 0.6498], ["O", 0.9821, 0.4847, 0.91], ["Hf", 0.5964, 0.0416, 0.9144], ["O", 0.6995, 0.4897, 0.6181], ["O", 0.6213, 0.1757, 0.5631], ["O", 0.1417, 0.124, 0.9764], ["O", 0.3918, 0.2864, 0.9695], ["O", 0.0336, 0.2905, 0.8701], ["Hf", 0.4705, 0.7746, 0.52], ["Hf", 0.0034, 0.9175, 0.5986], ["Hf", 0.2942, 0.0415, 0.6141], ["O", 0.2934, 0.032, 0.4923], ["O", 0.4598, 0.3185, 0.6989], ["Hf", 0.6248, 0.0966, 0.8173], ["O", 0.6801, 0.0225, 0.7677], ["O", 0.2051, 0.2892, 0.7187], ["O", 0.6462, 0.1301, 0.4415], ["O", 0.6221, 0.4821, 0.8212], ["Hf", 0.1689, 0.6386, 0.7337], ["O", 0.1817, 0.3421, 0.924], ["Hf", 0.9904, 0.6846, 0.6524], ["Hf", 0.3186, 0.9464, 0.7583], ["O", 0.5917, 0.6887, 0.658], ["O", 0.3023, 0.1843, 0.5656], ["Hf", 0.0849, 0.9244, 0.7071], ["O", 0.4082, 0.5712, 0.8639], ["Hf", 0.2946, 0.4798, 0.8196], ["O", 0.9752, 0.237, 0.9446], ["O", 0.2695, 0.2115, 0.872], ["O", 0.0865, 0.4823, 0.7393], ["Hf", 0.6129, 0.0004, 0.5834], ["O", 0.8772, 0.8033, 0.6208], ["O", 0.4544, 0.1102, 0.8041], ["O", 0.2715, 0.966, 0.8149], ["O", 0.1447, 0.632, 0.4488]]}, "definitions": "The barrier for holes is the channel's valence edge less the insulator's, and that for electrons is the insulator's conduction edge less the channel's. By our own rule, the glass's valence edge passes over one filled level for every 20 anions, which in oxides usually puts it 0.2 to 0.7 eV under the highest, and with nitrogen can put it further. Its conduction edge passes over up to as many empty levels that are spread over fewer than ten atoms.", "run_times": ["r²SCAN and HSE06 on the channel's crystal in our DFT code (8 atoms): 44 s on 16 vCPUs (Intel Xeon).", "melt, quench and vibrations of the glass with PET-MAD, 6 runs (102 atoms): 1,969 to 2,621 s each on 4 vCPUs (AMD EPYC).", "r²SCAN relaxation of the glass in our DFT code, 6 runs (102 atoms): 174 to 953 s each on 16 vCPUs (AMD EPYC, Intel Xeon).", "levels of the glass in our DFT code, once with HSE06 and twice with dielectric-dependent PBE0, 6 runs (102 atoms): 341 to 704 s each on 16 vCPUs (AMD EPYC, Intel Xeon).", "melt and quench of the insulator on the channel with PET-MAD, 10 runs (233 atoms): 659 to 1,211 s each on 16 vCPUs (AMD EPYC, Intel Xeon).", "r²SCAN relaxation of the stack in our DFT code, 10 runs (233 atoms): 395 to 790 s each on 16 vCPUs (Intel Xeon)."]}